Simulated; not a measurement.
{"formula": "AgPdSbO4", "space_group": "Imma", "property": "band gap under pressure", "method": {"name": "r²SCAN, from cells of slightly less and more volume with the shape and atoms relaxed, at 0 K", "program": "dft", "known_error": "In our tests of r²SCAN on nine mostly stiff crystals without moments, the gap's dE/d ln V was on average 1.0 eV from the measured one and its dE/dP 7 meV per GPa, though a soft crystal's error per GPa can be many times that."}, "notes": ["The slopes leave out spin–orbit coupling, which can change them.", "The remaining notes are on the crystal's structure and ground state.", "r²SCAN puts Cu's and Ag's filled d levels too high, so such a compound's gap is typically 0.8 to 1.5 eV too narrow, and can close."], "caution": "Some of these results are doubtful; see the notes after them.", "structure": {"cell": {"a": 5.742, "b": 6.08, "c": 10.88}, "sites": [["Ag", "4e", 0, 0.25, 0.6733], ["Pd", "4c", 0.25, 0.25, 0.25], ["Sb", "4a", 0, 0, 0], ["O", "8h", 0, 0.037, 0.1857], ["O", "8i", 0.2264, 0.25, 0.9849]], "relaxed_in": "r²SCAN", "starting_structure": "a calculated one from the Alexandria database"}, "values": {"gap_slope_with_pressure_meV_per_GPa": -0.6, "gap_slope_with_log_volume_eV": 0.07, "least_direct_gap_slope_with_log_volume_eV": 0.07, "hydrostatic_bulk_modulus_GPa": 116}, "ground_state": {"method": "r²SCAN", "program": "dft", "energy_above_hull_meV_per_atom": 100, "band_gap_eV": 0.43, "band_gap_with_spin_orbit_eV": 0.42, "magnetic_order": "none"}, "notes_on_the_results": {"notes": ["With 2% less and more volume (steps of 0.02 in ln V), and the shape and atoms relaxed, the pressure changes by +2.41 and −2.21 GPa, which is a bulk modulus of 116 GPa. Each 1% of volume changes a by 0.63%, b by 0.26% and c by 0.12%.", "The r²SCAN gap changes by −2 meV when squeezed and by +1 meV when stretched, so dE/d ln V is 0.07 eV and dE/dP is −0.6 meV per GPa.", "The gap stays direct, so the least direct gap has nearly the same slope.", "A slope of under 1 eV in the volume is within the method's error, so even its sign is unsure."]}, "run_times": {"this_property": ["r²SCAN relaxation in a fixed cell, 8 runs (14 atoms, 200 k-points): from 9 s (1 step) to 14 s (4 steps) on 16 vCPUs (AMD EPYC), summing to 90 s.", "r²SCAN single point with band energies, 3 runs (14 atoms, 128 k-points, bands at 55 k-points): 23 to 25 s each on 4 vCPUs (AMD EPYC), summing to 72 s.", "Together these used 29 vCPU-minutes."]}}